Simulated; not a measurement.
{"formula": "CuMn2O4", "space_group": "I4_1/amd", "property": "Raman spectrum", "method": {"name": "harmonic modes at Γ, from force constants by displacements in r²SCAN+U", "program": "The DFT code, with our own scripts for the modes and their symmetries", "known_error": "In our tests on 8 metals, half of 23 measured Raman lines were met within 2.1%, but three were 13 to 15% off; none of those crystals had an imaginary mode at Γ."}, "notes": ["Only a few kinds of bond are examined in naming a mode's motion, so it may also stretch others.", "The lines' areas aren't calculated.", "Scattering by magnons is left out.", "A negative frequency is an imaginary one.", "The k-points can move a metal's low modes far: in our tests a denser mesh raised one by half in one metal, and made a large imaginary one real in another.", "The remaining notes are on the crystal's structure and ground state.", "r²SCAN binds monovalent Cu in oxides too weakly against divalent Cu and the metal, by about 0.1 eV for each Cu atom in our test against measurement. So it makes Cu₂O unstable against CuO and Cu, though the real one is stable.", "r²SCAN+U can choose the wrong magnetic order, or give one to a crystal that really has none.", "With a U, an order of the d orbitals can distort a crystal far more than it really does."], "caution": "Some of these results are doubtful; see the notes after them.", "structure": {"origin_choice": 2, "cell": {"a": 5.797, "c": 8.796}, "sites": [["Cu", "4a", 0, 0.75, 0.125], ["Mn", "8d", 0, 0, 0.5], ["O", "16h", 0, 0.0261, 0.2574]], "relaxed_in": "r²SCAN+U (U = 1.7 eV on Mn)", "starting_structure": "a calculated one from the Materials Project"}, "values": {"lines_allowed_by_symmetry": 10, "strongest_line_cm-1": null, "strongest_line_percent_of_area": null, "strongest_line_efficiency_1e-9_per_cm_per_sr": null, "total_efficiency_1e-9_per_cm_per_sr": null, "lines": [{"frequency_cm-1": -116, "symmetry": "B1g", "kinetic_energy_and_motion": "O 90%"}, {"frequency_cm-1": 78, "symmetry": "Eg", "kinetic_energy_and_motion": "O 89%; stretches Mn–O"}, {"frequency_cm-1": 157, "symmetry": "B1g", "kinetic_energy_and_motion": "Cu 89%"}, {"frequency_cm-1": 159, "symmetry": "Eg", "kinetic_energy_and_motion": "Cu 87%"}, {"frequency_cm-1": 261, "symmetry": "A1g", "kinetic_energy_and_motion": "O 100%; stretches Mn–O"}, {"frequency_cm-1": 337, "symmetry": "B2g", "kinetic_energy_and_motion": "O 100%; stretches Mn–O"}, {"frequency_cm-1": 406, "symmetry": "Eg", "kinetic_energy_and_motion": "O 97%; stretches Cu–O and Mn–O"}, {"frequency_cm-1": 488, "symmetry": "Eg", "kinetic_energy_and_motion": "O 100%; stretches Mn–O"}, {"frequency_cm-1": 534, "symmetry": "B1g", "kinetic_energy_and_motion": "O 99%"}, {"frequency_cm-1": 588, "symmetry": "A1g", "kinetic_energy_and_motion": "O 100%; stretches Cu–O and Mn–O"}], "optical_modes_by_where_symmetry_allows_them": {"Raman": "2A1g + 3B1g + B2g + 4Eg", "infrared": "4A2u + 6Eu", "neither Raman nor infrared": "2A1u + A2g + 2B1u + 4B2u"}}, "ground_state": {"method": "r²SCAN+U", "program": "dft", "energy_above_hull_meV_per_atom": 33, "magnetic_order": "ferrimagnetic", "kind_of_order_is_decided_in_this_method": false}, "notes_on_the_results": {"notes": ["In r²SCAN+U the crystal has no gap, so any laser would be in resonance.", "An imaginary frequency means that in r²SCAN+U the crystal would distort along that vibration. Moving the atoms along the vibration at 116i cm⁻¹ would lower the space group to Imma.", "Its harmonic spectrum, by frozen waves, has a mode of 109i cm⁻¹ at Γ, so the crystal may distort at 0 K, and all of this is for the undistorted structure. r²SCAN can invent an imaginary mode in a magnetic metal: in our test it gave a stable ferromagnet (hcp Co) a large one, in two programs.", "The remaining notes are on the crystal's structure and ground state.", "The crystal's relaxation began in space group Fd-3m with 14 atoms in the primitive cell, and didn't keep that symmetry.", "The crystal comes out as a metal with its U, which suits insulators: a U favours moments, and an order of charges or orbitals that would open a gap can be missed."]}, "run_times": {"this_property": ["r²SCAN+U finite-difference Γ-point phonons with their ground state (14 atoms, 600 k-points, spin-polarised): 14 min on 16 vCPUs (AMD EPYC)."]}}